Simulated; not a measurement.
{"formula": "HfZrZn2Ga2", "space_group": "P-3m1", "property": "Bader charges", "method": {"name": "r²SCAN, with Bader's analysis of the density", "program": "our DFT code", "known_error": "In our tests on over 100 crystals, our DFT code's and VASP's mean charges of an element differed by 0.01 e in the median, and by about 0.3 e at most, in perchlorates, where our DFT code's match a calculation with all the electrons."}, "notes": ["A Bader charge is not an oxidation state: in a salt it's usually smaller, and in an alloy it also counts how the atoms share the space.", "Our own script averages the atoms' charges, and gives any maximum of the density on a bond between two like atoms of a non-metal or metalloid to those atoms.", "Electrons between the atoms, as in an electride, count as an atom's unless the density has a maximum there.", "The values leave out spin–orbit coupling."], "values": {"mean_charges_e": {"Hf": 1.32, "Zr": 1.34, "Zn": -0.52, "Ga": -0.81}, "mean_basin_volumes_Å3": {"Hf": 15.5, "Zr": 15.5, "Zn": 16.1, "Ga": 18.8}}, "structure": {"cell": {"a": 4.253, "c": 6.442}, "sites": [["Hf", "1a", 0, 0, 0], ["Zr", "1b", 0, 0, 0.5], ["Zn", "2d", "1/3", "2/3", 0.2438], ["Ga", "2d", "1/3", "2/3", 0.7538]], "relaxed_in": "r²SCAN", "starting_structure": "a calculated one from the Open Quantum Materials Database"}, "ground_state": {"method": "r²SCAN", "program": "our DFT code", "energy_above_hull_meV_per_atom": 13, "magnetic_order": "none"}, "run_times": {"this_property": ["Our DFT code, r²SCAN single point with Bader charges (6 atoms, 972 k-points): 19 s on 4 vCPUs (AMD EPYC)."]}}